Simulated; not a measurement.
{"formula": "BaBe2(BO3)2", "space_group": "C2/c", "property": "electric field gradients and quadrupole couplings", "method": {"name": "r²SCAN", "program": "dft", "known_error": "In our tests on 74 crystals, 83 quadrupole couplings of various elements lay typically 10% from the measured ones, and within 25% four times in five, though small ones can be far off."}, "notes": ["The gradients are for atoms at rest. Vzz is the tensor's principal value of largest size. A coupling is the size of eQVzz/h, for the isotope's tabulated quadrupole moment Q (Stone, IAEA, INDC(NDS)-0833, 2021). A site's number counts its element's sites in the structure's order.", "The remaining notes are on the crystal's structure and ground state.", "The gap in r²SCAN is typically 20 to 30% too narrow, by our tests."], "values": {"sites": {"Ba": {"Vzz_1e21_V_per_m2": 10.9, "asymmetry": 0.76, "isotope": "137Ba", "quadrupole_coupling_size_MHz": 62.3, "highest_NQR_line_MHz": 34.0}, "Be": {"Vzz_1e21_V_per_m2": -0.155, "asymmetry": 0.65, "isotope": "9Be", "quadrupole_coupling_size_MHz": 0.198, "highest_NQR_line_MHz": 0.106}, "B": {"Vzz_1e21_V_per_m2": 2.87, "asymmetry": 0.19, "Vzz_axis": "at 90° to its shortest bond (to O)", "isotope": "11B", "quadrupole_coupling_size_MHz": 2.81, "highest_NQR_line_MHz": 1.42}, "O1": {"Vzz_1e21_V_per_m2": -7.44, "asymmetry": 0.64, "isotope": "17O", "quadrupole_coupling_size_MHz": 4.6, "highest_NQR_line_MHz": 1.29}, "O2": {"Vzz_1e21_V_per_m2": -6.81, "asymmetry": 0.65, "isotope": "17O", "quadrupole_coupling_size_MHz": 4.22, "highest_NQR_line_MHz": 1.18}, "O3": {"Vzz_1e21_V_per_m2": 5.29, "asymmetry": 0.17, "isotope": "17O", "quadrupole_coupling_size_MHz": 3.28, "highest_NQR_line_MHz": 0.978}}}, "structure": {"cell": {"a": 11.588, "b": 4.548, "c": 9.413, "beta": 110.39}, "sites": [["Ba", "4e", 0, 0.0298, 0.25], ["Be", "8f", 0.2493, 0.4459, 0.8409], ["B", "8f", 0.1567, 0.4306, 0.5406], ["O", "8f", 0.1333, 0.4566, 0.8987], ["O", "8f", 0.1346, 0.1399, 0.5582], ["O", "8f", 0.2073, 0.3973, 0.1699]], "relaxed_in": "r²SCAN", "starting_structure": "a calculated one from the Open Quantum Materials Database"}, "ground_state": {"method": "r²SCAN", "program": "dft", "energy_above_hull_meV_per_atom": 0, "magnetic_order": "none"}, "notes_on_the_results": {"notes": ["By Löwdin's projections, B's p orbital along the axis of Vzz holds 0.50 electrons, and the two across it 0.64 each on average. These counts move charge from anions to cations, so they compare only between sites with like neighbours, and to about 0.03 electron. In our tests an imbalance of under 0.2 electron followed the gradient poorly."]}, "run_times": {"this_property": ["r²SCAN single point with electric field gradients (22 atoms, 180 k-points): 9 s on 16 vCPUs (Intel Xeon).", "r²SCAN single point (22 atoms, 180 k-points): 13 s on 16 vCPUs (Intel Xeon).", "Together these used 5.9 vCPU-minutes."]}}